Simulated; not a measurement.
{"formula": "CaPt5As2", "space_group": "Immm", "property": "plasma frequency and Fermi velocity", "method": {"name": "r²SCAN", "program": "The DFT code and BoltzTraP2 26.3.1", "known_error": "In our tests on 28 metals, its plasma frequencies missed the measured ones by 13% in the median and were mostly too high, most of all in the magnets Fe and FeSn, at 1.7 and 2.6 times the measured."}, "notes": ["BoltzTraP2 interpolated the bands from 15415 irreducible k-points. The sums over the Fermi surface are at 300 K, without spin–orbit coupling. The plasma frequency is Drude's, unscreened. All electrons are taken to have one mean free path λ, which isn't calculated. Correlations that make electrons heavier are left out."], "structure": {"cell": {"a": 4.047, "b": 7.164, "c": 9.723}, "sites": [["Ca", "2a", 0, 0, 0], ["Pt", "2d", 0.5, 0, 0.5], ["Pt", "8l", 0, 0.2018, 0.3573], ["As", "4j", 0.5, 0, 0.2479]], "relaxed_in": "r²SCAN", "starting_structure": "a calculated one from the Alexandria database"}, "values": {"plasma_frequency_eV": 2.66, "rms_fermi_velocity_1e5_m_per_s": 2.95, "resistivity_times_mean_free_path_1e-16_ohm_m2": 23.4, "lowest_plasma_frequency_eV": 2.35, "highest_plasma_frequency_eV": 3.02, "resistivity_times_mean_free_path_along_best_axis_1e-16_ohm_m2": 19.8, "resistivity_times_mean_free_path_along_worst_axis_1e-16_ohm_m2": 27.0}, "ground_state": {"method": "r²SCAN", "program": "dft", "energy_above_hull_meV_per_atom": 116, "magnetic_order": "none"}, "notes_on_the_results": {"notes": ["The plasma frequency is 3.02 eV along c, 2.56 along a and 2.35 along b, with a root mean square of 2.66. On their own k-mesh, these sums have 0.55 states per eV and atom at the Fermi level.", "The resistivity times λ is 19.8 × 10⁻¹⁶ Ω m² along c, 24.5 along a and 27.0 along b, with a harmonic mean of 23.4.", "The remaining notes are on the crystal's structure and ground state.", "Spin–orbit coupling takes the ground state's density of states at the Fermi level from 0.54 to 0.41 per eV per atom."]}, "run_times": {"this_property": ["r²SCAN single point with band energies (8 atoms, 320 k-points, bands at 98 k-points): 39 s on 4 vCPUs (Intel Xeon).", "r²SCAN single point with band energies, 24 runs (8 atoms, 320 k-points): from 11 s (bands at 320 k-points) to 48 s (bands at 1,401 k-points) on 16 vCPUs (Intel Xeon), summing to 11 min.", "BoltzTraP2, band interpolation and Boltzmann transport, 4 runs (8 atoms, 5 bands): from 4 s (98 irreducible k-points) to 21 s (1,976 irreducible k-points) on 4 vCPUs (Intel Xeon), summing to 34 s.", "BoltzTraP2, band interpolation and Boltzmann transport, 2 runs (8 atoms, 5 bands): 1.9 min (5,503 irreducible k-points) and 15 min (15,415 irreducible k-points) on 32 vCPUs.", "Together these used 12 vCPU-hours."]}}